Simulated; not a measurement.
{"material": "Ca(001) on ScN(001) (rock salt structure)", "family": "metal films on covalent crystals", "design": {"metal": "Ca(001)", "substrate": "ScN(001)"}, "interface": "Ca(001) on ScN(001) (rock salt structure)", "metal_structure": "fcc", "model": "A clean film on a clean face, at 0 K. It is strained to a common cell with at least six of its atoms to a layer, and never to a smaller one or a multiple of that, even where the two lattices match, so it usually meets the face at many different sites. The work of adhesion is the work to part them, or twice the metal's surface energy if that is less. The contact angle follows from it by the Young–Dupré equation.", "method": "r²SCAN+rVV10 with PAW at 450 eV, in the DFT code. The learned potential PET-MAD searched for the face's reconstruction and the film's placing, and DFT relaxed the lowest that it found, with the ceramic's lower half held and the film's outer layers rigid. There is no dipole correction. Each material's crystal and surface energy, and an insulator's band edges, were calculated once beforehand, and aren't among this design's timed runs.", "check_against_measurements": {"summary": "This method failed its check. The work of adhesion was compared with published wetting, mostly read at second hand. Nearly all is of liquid drops, whose works were divided by 0.78, the median ratio of the liquids' measured tensions to the calculated surface energies. On 27 pairs, changes were 0.65 J/m² off, where 0.45 was allowed and predicting none gives 0.61, and the values were 0.7 J/m² too high on average, perhaps because the measured faces were oxidised. Changes of metal on one crystal were 0.44 off, against 0.70, and changes of crystal 0.92, against 0.36. The angle was not scored, and the height and the barrier are unchecked. Only six of the listed crystals were compared, and no film of Sb, Bi or a compound.", "properties": {}}, "warnings": ["A barrier below about 1 eV may be no barrier at all, since r²SCAN's Fermi level stops near its own conduction edge, which lies up to 0.8 eV below HSE06's."], "caution": "Some of these results are doubtful; see the notes after them.", "work_of_adhesion_J_per_m2": 0.89, "work_to_part_J_per_m2": 0.89, "work_to_part_before_sides_relax_J_per_m2": 1.25, "work_to_part_by_PET_MAD_J_per_m2": 0.87, "given_back_as_sides_relax_J_per_m2": {"film": 0.11, "ceramic": 0.25}, "contact_angle_degrees": 52, "metal_surface_energy_J_per_m2": 0.55, "ceramic_surface_energy_mean_of_both_faces_J_per_m2": 1.58, "first_layer_above_highest_ceramic_atom_angstrom": 2.44, "first_layer_to_nearest_ceramic_atom": {"Ca–Sc": {"least_angstrom": 3.2, "mean_angstrom": 3.26, "film_atoms": 9, "film_atoms_near_the_least": 9, "near_means_within_angstrom": 0.35}, "Ca–N": {"least_angstrom": 2.44, "mean_angstrom": 2.49, "film_atoms": 9, "film_atoms_near_the_least": 9, "near_means_within_angstrom": 0.35}}, "in_the_top_angstrom_of_a_cell_of_the_bare_face": "1 N and 1 Sc", "area_angstrom2": 131.0, "film_principal_strains": [-0.0276, -0.0276], "angle_as_laid_between_film_shortest_in_plane_bond_and_face_shortest_repeat_degrees": 33.7, "k_mesh": [2, 2, 1], "electron_barrier_with_HSE06_edges_eV": -0.52, "ceramic_HSE06_gap_on_its_mesh_eV": 0.91, "barrier_range_over_the_middle_atoms_eV": 0.43, "barrier_definition": "The bulk's HSE06 conduction edge, lined up on the electrostatic potential at the slab's middle atoms, less the slab's r²SCAN+rVV10 Fermi level. The range is the span of those atoms' line-ups. That span is between single sites of a thin, relaxed slab, and isn't the mean's error. In 173 test designs the innermost atoms alone moved the mean by at most about 0.25 eV.", "bulk_HSE06_and_r2SCAN_edges_seconds_on_16_CPUs": 4, "crystals": ["ScN is indexed in Fm-3m, with a = 4.489 Å, as DFT relaxed it. It started from the Crystallography Open Database's entry 1539297, which PET-MAD relaxed first."], "structure_relaxed_by_PET_MAD": {"cell_angstrom": [[-6.349, 9.523, 0.0], [-9.523, -6.349, 0.0], [0.0, 0.0, 28.974]], "elements": ["Sc", "Sc", "Sc", "Sc", "Sc", "Sc", "Sc", "Sc", "Sc", "Sc", "Sc", "Sc", "Sc", "N", "N", "N", "N", "N", "N", "N", "N", "N", "N", "N", "N", "N", "Sc", "Sc", "Sc", "Sc", "Sc", "Sc", "Sc", "Sc", "Sc", "Sc", "Sc", "Sc", "Sc", "N", "N", "N", "N", "N", "N", "N", "N", "N", "N", "N", "N", "N", "Sc", "Sc", "Sc", "Sc", "Sc", "Sc", "Sc", "Sc", "Sc", "Sc", "Sc", "Sc", "Sc", "N", "N", "N", "N", "N", "N", "N", "N", "N", "N", "N", "N", "N", "Sc", "Sc", "Sc", "Sc", "Sc", "Sc", "Sc", "Sc", "Sc", "Sc", "Sc", "Sc", "Sc", "N", "N", "N", "N", "N", "N", "N", "N", "N", "N", "N", "N", "N", "Ca", "Ca", "Ca", "Ca", "Ca", "Ca", "Ca", "Ca", "Ca", "Ca", "Ca", "Ca", "Ca", "Ca", "Ca", "Ca", "Ca", "Ca", "Ca", "Ca", "Ca", "Ca", "Ca", "Ca", "Ca", "Ca", "Ca", "Ca", "Ca", "Ca", "Ca", "Ca", "Ca", "Ca", "Ca", "Ca"], "positions_angstrom": [[-11.11, 1.587, 5.506], [-11.11, 4.761, 5.506], [-7.936, -1.587, 5.506], [-7.936, 1.587, 5.506], [-7.936, 4.761, 5.506], [-7.936, 7.936, 5.506], [-4.761, -1.587, 5.506], [-4.761, 1.587, 5.506], [-4.761, 4.761, 5.506], [-14.284, 1.587, 5.506], [-1.587, 1.587, 5.506], [-11.11, -1.587, 5.506], [-7.936, -4.762, 5.506], [-12.698, 0.0, 5.5], [-12.698, 3.175, 5.5], [-9.523, -3.174, 5.5], [-9.523, 0.0, 5.5], [-9.523, 3.175, 5.5], [-9.523, 6.349, 5.5], [-6.349, -3.174, 5.5], [-6.349, 0.0, 5.5], [-6.349, 3.175, 5.5], [-6.349, 6.349, 5.5], [-3.174, 0.0, 5.5], [-3.174, 3.175, 5.5], [-0.0, 0.0, 5.5], [-12.697, 0.0, 7.69], [-12.697, 3.174, 7.69], [-9.523, -3.174, 7.69], [-9.523, -0.0, 7.69], [-9.523, 3.174, 7.69], [-9.523, 6.349, 7.69], [-6.349, -3.174, 7.69], [-6.349, 0.0, 7.69], [-6.349, 3.174, 7.69], [-6.349, 6.349, 7.69], [-3.174, 0.0, 7.69], [-3.174, 3.174, 7.69], [0.0, 0.0, 7.69], [-11.11, 1.587, 7.69], [-11.11, 4.762, 7.69], [-7.936, -1.587, 7.69], [-7.936, 1.587, 7.69], [-7.936, 4.762, 7.69], [-7.936, 7.936, 7.69], [-4.762, -1.587, 7.69], [-4.762, 1.587, 7.69], [-4.762, 4.762, 7.69], [-14.284, 1.587, 7.69], [-1.587, 1.587, 7.69], [-11.11, -1.587, 7.69], [-7.936, -4.762, 7.69], [-11.11, 1.58, 9.908], [-11.109, 4.761, 9.865], [-7.937, -1.578, 9.901], [-7.933, 1.58, 9.901], [-7.928, 4.761, 9.908], [-7.926, 7.938, 9.9], [-4.761, -1.579, 9.908], [-4.749, 1.594, 9.928], [-4.755, 4.75, 9.924], [-14.292, 1.586, 9.901], [-1.592, 1.599, 9.925], [-11.121, -1.592, 9.927], [-7.942, -4.76, 9.909], [-12.716, -0.009, 9.972], [-12.693, 3.18, 9.947], [-9.532, -3.155, 9.972], [-9.513, -0.01, 9.969], [-9.528, 3.179, 9.947], [-9.526, 6.344, 9.947], [-6.343, -3.177, 9.947], [-6.358, 0.012, 9.97], [-6.338, 3.156, 9.974], [-6.337, 6.358, 9.969], [-3.155, 0.01, 9.973], [-3.174, 3.175, 10.009], [-0.011, -0.009, 9.968], [-12.714, 0.034, 12.095], [-12.685, 3.187, 12.049], [-9.487, -3.158, 12.094], [-9.533, 0.018, 12.103], [-9.535, 3.184, 12.05], [-9.532, 6.336, 12.05], [-6.335, -3.186, 12.05], [-6.335, -0.017, 12.104], [-6.382, 3.16, 12.096], [-6.365, 6.336, 12.102], [-3.156, -0.035, 12.094], [-3.172, 3.175, 12.215], [-6.33, 9.533, 12.104], [-11.114, 1.586, 12.116], [-11.113, 4.764, 12.318], [-7.893, -1.606, 12.289], [-7.98, 1.611, 12.29], [-7.933, 4.76, 12.118], [-7.958, 7.894, 12.288], [-4.757, -1.583, 12.118], [-4.748, 1.544, 12.315], [-4.807, 4.749, 12.32], [-14.264, 1.632, 12.287], [-1.541, 1.604, 12.32], [-11.127, -1.539, 12.317], [-7.94, -4.756, 12.119], [-8.331, 1.796, 14.78], [-5.336, 4.582, 14.794], [-11.29, -1.01, 14.793], [-7.543, -1.796, 14.773], [-4.584, 1.012, 14.788], [-10.533, -4.585, 14.788], [-11.109, 4.768, 14.792], [-8.142, 7.54, 14.777], [-14.076, 1.984, 14.778], [-11.295, 2.024, 17.622], [-8.367, 4.573, 17.622], [-5.102, 6.484, 17.904], [-9.373, -1.23, 17.902], [-6.482, 1.238, 17.903], [-3.161, 3.17, 17.759], [-7.485, -4.57, 17.623], [-4.557, -2.017, 17.622], [-1.212, -0.145, 17.901], [-8.98, 1.587, 20.7], [-5.806, 3.703, 20.7], [-12.155, -0.53, 20.7], [-6.864, -1.588, 20.7], [-3.69, 0.528, 20.7], [-10.038, -3.704, 20.7], [-11.097, 4.761, 20.7], [-7.922, 6.877, 20.7], [-14.271, 2.645, 20.7], [-11.626, 2.116, 23.474], [-8.451, 4.232, 23.474], [-5.277, 6.348, 23.474], [-9.51, -1.059, 23.474], [-6.335, 1.058, 23.474], [-3.161, 3.174, 23.474], [-7.393, -4.233, 23.474], [-4.219, -2.117, 23.474], [-1.045, -0.001, 23.474]]}, "structure_relaxed_by_DFT": {"cell_angstrom": [[-6.349, 9.523, 0.0], [-9.523, -6.349, 0.0], [0.0, 0.0, 28.974]], "elements": ["Sc", "Sc", "Sc", "Sc", "Sc", "Sc", "Sc", "Sc", "Sc", "Sc", "Sc", "Sc", "Sc", "N", "N", "N", "N", "N", "N", "N", "N", "N", "N", "N", "N", "N", "Sc", "Sc", "Sc", "Sc", "Sc", "Sc", "Sc", "Sc", "Sc", "Sc", "Sc", "Sc", "Sc", "N", "N", "N", "N", "N", "N", "N", "N", "N", "N", "N", "N", "N", "Sc", "Sc", "Sc", "Sc", "Sc", "Sc", "Sc", "Sc", "Sc", "Sc", "Sc", "Sc", "Sc", "N", "N", "N", "N", "N", "N", "N", "N", "N", "N", "N", "N", "N", "Sc", "Sc", "Sc", "Sc", "Sc", "Sc", "Sc", "Sc", "Sc", "Sc", "Sc", "Sc", "Sc", "N", "N", "N", "N", "N", "N", "N", "N", "N", "N", "N", "N", "N", "Ca", "Ca", "Ca", "Ca", "Ca", "Ca", "Ca", "Ca", "Ca", "Ca", "Ca", "Ca", "Ca", "Ca", "Ca", "Ca", "Ca", "Ca", "Ca", "Ca", "Ca", "Ca", "Ca", "Ca", "Ca", "Ca", "Ca", "Ca", "Ca", "Ca", "Ca", "Ca", "Ca", "Ca", "Ca", "Ca"], "positions_angstrom": [[-11.11, 1.587, 5.506], [-11.11, 4.761, 5.506], [-7.936, -1.587, 5.506], [-7.936, 1.587, 5.506], [-7.936, 4.761, 5.506], [-7.936, 7.936, 5.506], [-4.761, -1.587, 5.506], [-4.761, 1.587, 5.506], [-4.761, 4.761, 5.506], [-14.284, 1.587, 5.506], [-1.587, 1.587, 5.506], [-11.11, -1.587, 5.506], [-7.936, -4.762, 5.506], [-12.698, 0.0, 5.5], [-12.698, 3.175, 5.5], [-9.523, -3.174, 5.5], [-9.523, 0.0, 5.5], [-9.523, 3.175, 5.5], [-9.523, 6.349, 5.5], [-6.349, -3.174, 5.5], [-6.349, 0.0, 5.5], [-6.349, 3.175, 5.5], [-6.349, 6.349, 5.5], [-3.174, 0.0, 5.5], [-3.174, 3.175, 5.5], [-0.0, 0.0, 5.5], [-12.697, 0.0, 7.69], [-12.697, 3.174, 7.69], [-9.523, -3.174, 7.69], [-9.523, 0.0, 7.69], [-9.523, 3.174, 7.69], [-9.523, 6.349, 7.69], [-6.349, -3.174, 7.69], [-6.349, 0.0, 7.69], [-6.349, 3.174, 7.69], [-6.349, 6.349, 7.69], [-3.174, 0.0, 7.69], [-3.174, 3.174, 7.69], [0.0, 0.0, 7.69], [-11.11, 1.587, 7.69], [-11.11, 4.762, 7.69], [-7.936, -1.587, 7.69], [-7.936, 1.587, 7.69], [-7.936, 4.762, 7.69], [-7.936, 7.936, 7.69], [-4.762, -1.587, 7.69], [-4.762, 1.587, 7.69], [-4.762, 4.762, 7.69], [-14.284, 1.587, 7.69], [-1.587, 1.587, 7.69], [-11.11, -1.587, 7.69], [-7.936, -4.762, 7.69], [-11.112, 1.585, 9.908], [-11.11, 4.761, 9.875], [-7.938, -1.578, 9.907], [-7.934, 1.578, 9.907], [-7.934, 4.76, 9.908], [-7.927, 7.938, 9.907], [-4.76, -1.585, 9.908], [-4.752, 1.592, 9.931], [-4.757, 4.752, 9.932], [-14.293, 1.585, 9.907], [-1.591, 1.597, 9.932], [-11.12, -1.592, 9.931], [-7.938, -4.76, 9.908], [-12.717, -0.008, 9.972], [-12.693, 3.18, 9.946], [-9.53, -3.154, 9.972], [-9.513, -0.01, 9.969], [-9.529, 3.178, 9.946], [-9.527, 6.343, 9.946], [-6.343, -3.178, 9.946], [-6.358, 0.01, 9.969], [-6.341, 3.154, 9.972], [-6.338, 6.359, 9.969], [-3.154, 0.008, 9.972], [-3.174, 3.174, 10.011], [-0.01, -0.01, 9.969], [-12.711, 0.04, 12.101], [-12.687, 3.187, 12.064], [-9.482, -3.16, 12.1], [-9.541, 0.021, 12.109], [-9.536, 3.184, 12.064], [-9.533, 6.336, 12.064], [-6.336, -3.184, 12.064], [-6.33, -0.022, 12.109], [-6.389, 3.16, 12.1], [-6.37, 6.33, 12.109], [-3.16, -0.041, 12.1], [-3.174, 3.174, 12.209], [-6.327, 9.541, 12.109], [-11.113, 1.581, 12.11], [-11.11, 4.761, 12.304], [-7.89, -1.61, 12.289], [-7.982, 1.61, 12.29], [-7.93, 4.759, 12.11], [-7.958, 7.89, 12.289], [-4.758, -1.581, 12.11], [-4.745, 1.541, 12.309], [-4.808, 4.746, 12.308], [-14.261, 1.633, 12.29], [-1.541, 1.603, 12.308], [-11.126, -1.541, 12.309], [-7.942, -4.759, 12.11], [-8.331, 1.78, 14.748], [-5.299, 4.587, 14.756], [-11.283, -1.048, 14.758], [-7.538, -1.779, 14.748], [-4.588, 1.047, 14.755], [-10.57, -4.589, 14.756], [-11.108, 4.763, 14.74], [-8.126, 7.54, 14.747], [-14.09, 1.984, 14.748], [-11.313, 2.027, 17.601], [-8.367, 4.554, 17.6], [-5.119, 6.485, 17.863], [-9.375, -1.214, 17.864], [-6.483, 1.22, 17.863], [-3.164, 3.17, 17.697], [-7.489, -4.549, 17.602], [-4.543, -2.022, 17.6], [-1.202, -0.145, 17.864], [-8.982, 1.587, 20.626], [-5.808, 3.703, 20.626], [-12.157, -0.529, 20.626], [-6.866, -1.587, 20.626], [-3.692, 0.529, 20.626], [-10.041, -3.704, 20.626], [-11.099, 4.761, 20.626], [-7.924, 6.878, 20.626], [-14.273, 2.645, 20.626], [-11.628, 2.116, 23.4], [-8.454, 4.232, 23.4], [-5.279, 6.348, 23.4], [-9.512, -1.058, 23.4], [-6.337, 1.058, 23.4], [-3.163, 3.174, 23.4], [-7.395, -4.233, 23.4], [-4.221, -2.116, 23.4], [-1.047, -0.0, 23.4]]}, "notes_on_the_results": {"known_limit": "The work to part is the strained film's, while the metal's surface energy is the unstrained one. The contact angle, the cap on the work of adhesion and any interface energy therefore mix the two, and may be biased where the strain changes the film's area by over 5%, as it does in this cell. The size of that bias wasn't calculated. The size of a negative barrier is unsure. Such a value says only that this method finds no barrier, with r²SCAN+rVV10's Fermi level above even HSE06's bulk conduction edge. Electrons can then enter the ceramic and bend its bands over 1 to 3 nm, so the value depends on the depth at which it's read, which here is the middle of a thin slab. On TiO₂ and titanates, and less so on NaTaO₃ and WO₃, a negative value may come more from the line-up than from bending, as it depends on which atoms place the edge. Which atoms place the edge correctly wasn't established.", "warnings": ["The first layer's atoms have moved sideways against one another by 0.8 Å in rms, so that layer has turned or rearranged under the rest of the film, and the results are for that structure. In PET-MAD this placing takes 0.87 J/m² to part, against a median of 0.87 for all 16.", "With so narrow a gap in HSE06, the slab probably has next to none in r²SCAN, so the barrier means little."]}, "run_times": ["search of a film's placings with PET-MAD (140 atoms): 64 s on 16 vCPUs (AMD EPYC).", "r²SCAN+rVV10 relaxation of a slab, 5 runs (36 to 140 atoms): 42 to 207 s each on 16 vCPUs (AMD EPYC, Intel Xeon).", "r²SCAN+rVV10 levels of a slab (140 atoms): 72 s on 16 vCPUs (Intel Xeon)."]}